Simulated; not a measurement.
{"formula": "Zr3Bi", "space_group": "P4/mmm", "property": "electric field gradients and quadrupole couplings", "method": {"name": "r²SCAN", "program": "dft", "known_error": "In our tests on 74 crystals, none a known magnet or with a U, 83 quadrupole couplings lay typically 10% from the measured ones, but small ones can be far off, and in four salts with nearly degenerate d orbitals Fe's Mössbauer splittings were mostly 1.6 to 3 times too large."}, "notes": ["The gradients are for atoms at rest. Vzz is the tensor's principal value of largest size. A coupling is the size of eQVzz/h, for the isotope's tabulated quadrupole moment Q (Stone, IAEA, INDC(NDS)-0833, 2021, and for Bi arXiv:2503.19488). A site's number counts its element's sites in the structure's order. The gradients are calculated with harder PAW data than usual, which can change the gradients at elements other than Bi by about a tenth.", "Spin–orbit coupling is left out, which can move the gradients at and beside Bi. In our tests it moved some heavy elements' by next to nothing, and Bi's in Bi₂Se₃ by over half.", "The gradients are those of the magnetic state, whose order, uneven filling of the orbitals or slight distortion can give a site a gradient or an asymmetry that the structure's symmetry forbids. Where it makes a site's atoms differ, the largest is given. An NQR line leaves out the hyperfine field of that order, which would split it."], "caution": "Some of these results are doubtful; see the notes after them.", "structure": {"cell": {"a": 4.632, "c": 4.29}, "sites": [["Zr", "1a", 0, 0, 0], ["Zr", "2e", 0, 0.5, 0.5], ["Bi", "1c", 0.5, 0.5, 0]], "relaxed_in": "r²SCAN", "starting_structure": "a calculated one from the Alexandria database"}, "values": {"sites": {"Zr1": {"Vzz_1e21_V_per_m2": -9.44, "asymmetry": 0.0, "isotope": "91Zr", "quadrupole_coupling_size_MHz": 40.2, "highest_NQR_line_MHz": 12.1}, "Zr2": {"Vzz_1e21_V_per_m2": -11.6, "asymmetry": 0.13, "isotope": "91Zr", "quadrupole_coupling_size_MHz": 49.4, "highest_NQR_line_MHz": 14.8}, "Bi": {"Vzz_1e21_V_per_m2": -9.14, "asymmetry": 0.0, "Vzz_axis": "along c", "isotope": "209Bi", "quadrupole_coupling_size_MHz": 93.3, "highest_NQR_line_MHz": 15.6}}}, "ground_state": {"method": "r²SCAN", "program": "dft", "energy_above_hull_meV_per_atom": 76, "magnetic_order": "antiferromagnetic", "kind_of_order_is_decided_in_this_method": false}, "notes_on_the_results": {"notes": ["By Löwdin's projections, Bi's p orbital along the axis of Vzz holds 1.25 electrons, and the two across it 1.23 each on average. These counts move charge from anions to cations, so they compare only between sites with like neighbours, and to about 0.03 electron. In our tests an imbalance of under 0.2 electron followed the gradient poorly.", "At Zr1 and Zr2, a coarser mesh of k-points may change the gradient by up to a quarter, or by 0.04 × 10²¹ V/m² where it is small.", "The remaining notes are on the crystal's structure and ground state.", "The crystal lies 76 meV per atom above another structure of this formula, one from the Materials Project in space group I-4.", "The magnetic order is undecided, since the lowest states are too close to rank with confidence. DFT often gives a metal weak moments that the real one lacks, so this one's may not be real."]}, "run_times": {"this_property": ["r²SCAN single point with electric field gradients, 2 runs (8 atoms, spin-polarised, 800 eV cutoff): 50 s (980 k-points) and 89 s (2,106 k-points) on 16 vCPUs (Intel Xeon).", "r²SCAN single point (8 atoms, 1,078 k-points, spin-polarised): 34 s on 16 vCPUs (Intel Xeon).", "Together these used 46 vCPU-minutes."]}}